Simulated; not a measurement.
{"formula": "BeTe", "space_group": "R-3m", "property": "orbital make-up of the electronic states", "method": {"name": "r²SCAN+rVV10, with Löwdin's projections of the states", "program": "our DFT code", "known_error": "In our tests on 61 crystals, our DFT code and VASP agreed within 0.05 eV on a centre and 1 point on a share nine times in ten, but another choice of orbitals often changes a share by 10 to 60% of itself, and typically moves a centre by 0.1 eV, or by 0.3 for an early metal's d and 0.7 for a metal's p."}, "notes": ["Our DFT code projects the states on free atoms' orbitals, made orthogonal by Löwdin's method, and our own script averages over energy, so counts and shares are approximate.", "A shell's centre is the mean energy of the middle 80% of its filled states, over all its element's atoms, and its marks are the means around their 10% and 90% points. Its count includes its share of the bonds, so a formally empty shell has one too.", "Energies are from the valence-band top, and states are counted down to −17 eV. A shell may have gaps between its marks, so its centre is a mean and needn't be a level. Weight in a distant band can pull a mark far out, and the centre too.", "The shares of the highest filled and the lowest empty state are means over any states that are degenerate with them. Those within 0.3 eV can differ, since a flatter band nearby can outweigh that state.", "These states are calculated without spin–orbit coupling, which would split Te 5p.", "The remaining notes are on the crystal's structure and ground state.", "The gap in r²SCAN+rVV10 is typically 20 to 30% too narrow, by our tests.", "With spin–orbit coupling a gap in r²SCAN+rVV10 is usually too narrow, so it needn't be nearer the real one than the gap without."], "caution": "Some of these results are doubtful; see the notes after them.", "values": {"filled_shells": {"Te 5s": {"electrons_per_atom": 1.5, "centre_eV": -11.06, "lower_mark_eV": -12.2, "upper_mark_eV": -5.8}, "Te 5p": {"electrons_per_atom": 4.1, "centre_eV": -2.86, "lower_mark_eV": -5.1, "upper_mark_eV": -1.1}}, "shares_within_0.3_eV_of_the_valence_band_top_percent": {"Te 5p": 90, "the rest": 10}, "shares_within_0.3_eV_of_the_conduction_band_bottom_percent": {"Te 5s": 13, "Te 5p": 4, "the rest": 83}, "shares_of_the_highest_filled_state_percent": {"Te 5p": 92, "the rest": 8}, "shares_of_the_lowest_empty_state_percent": {"Te 5s": 13, "Te 5p": 2, "the rest": 84}}, "structure": {"cell": {"a": 3.949, "c": 22.663}, "sites": [["Be", "6c", 0, 0, 0.2024], ["Te", "6c", 0, 0, 0.0913]], "relaxed_in": "r²SCAN+rVV10", "starting_structure": "a calculated one from the Alexandria database"}, "ground_state": {"method": "r²SCAN+rVV10", "program": "our DFT code", "energy_above_hull_meV_per_atom": 127, "magnetic_order": "none"}, "notes_on_the_results": {"notes": ["The rest of the states lies in shells that aren't named, such as most elements' outer s, or in no orbital, as between the atoms. At the conduction-band bottom it is so large that the named shells are a poor description.", "The remaining notes are on the crystal's structure and ground state.", "The crystal's relaxation began in space group P-3m1 with 12 atoms in the primitive cell, and ended within 0.03 Å of the higher symmetry of space group R-3m.", "The crystal lies 127 meV per atom above another structure of this formula, one from the Materials Project in space group F-43m."]}, "run_times": {"this_property": ["Our DFT code, r²SCAN+rVV10 single point with density of states (4 atoms, 8×8×8 k-mesh, 17×17×17 k-mesh for the density of states): 9 s on 16 vCPUs (AMD EPYC)."]}}